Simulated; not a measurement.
{"formula": "RbPdF3", "space_group": "Pm-3m", "property": "relaxed structure and formation energy", "method": {"name": "r²SCAN", "program": "dft", "known_error": "On oxides and halides in our tests, it missed measured formation enthalpies by 0.07 eV per atom and volumes by 1% on average. Its competing phases and elements may have used any of our builds. Put on one zero, their energies agreed within 0.13 meV per atom in nine of ten, but about one magnetic run in fifty ended in another state."}, "notes": ["A learned potential took the relaxation's first steps, and DFT finished it. No distortion of lower symmetry was looked for, except any that an order of spins or orbitals brings, so the crystal may be unstable against one.", "The hull is built from a list of measured and predicted phases of these elements, in the same method. Most of those were relaxed by a learned potential and then loosely by DFT, which in a few left the potential's cell as it was.", "In our tests the cohesive energies of 22 transition metals missed by 0.4 eV per atom on average, and a compound carries its elements' errors in proportion.", "The formation energy is relative to bcc Rb, fcc Pd (ferromagnetic in r²SCAN, unlike the real metal; the moments lower that metal by about 10 meV per Pd atom) and F₂ molecules.", "Its gap is called direct or indirect in the zone of the magnetic cell, which is twice as large as the crystal's primitive cell and folds its bands.", "r²SCAN can choose the wrong magnetic order, or give one to a crystal that really has none."], "caution": "Some of these results are doubtful; see the notes after them.", "structure": {"cell": {"a": 4.3}, "sites": [["Rb", "1a", 0, 0, 0], ["Pd", "1b", 0.5, 0.5, 0.5], ["F", "3c", 0, 0.5, 0.5]], "relaxed_in": "r²SCAN", "before_relaxation": {"source": "a calculated one from the Materials Project", "space_group": "Pm-3m", "cell": {"a": 4.346}, "sites": [["Rb", "1a", 0, 0, 0], ["Pd", "1b", 0.5, 0.5, 0.5], ["F", "3c", 0, 0.5, 0.5]]}}, "values": {"formation_energy_eV_per_atom": -2.144, "energy_above_hull_meV_per_atom": 0, "cohesive_energy_eV_per_atom": 3.64, "band_gap_eV": 1.86, "gap_is_direct": false, "least_direct_gap_eV": 2.16, "density_g_per_cm3": 5.2, "volume_Å3_per_atom": 15.9, "magnetic_order": "antiferromagnetic", "kind_of_order_is_decided_in_this_method": true, "net_moment_μB_per_formula_unit": 0.0, "dimensions_of_bonding": 3, "is_polar": false, "nearest_neighbours_Å": {"Pd–F": 2.15, "Rb–F": 3.04}, "neighbours": {"Rb": "12 F at 3.04 Å [RbF₁₂ cuboctahedron]", "Pd": "6 F at 2.15 Å [PdF₆ octahedron]", "F": "2 Pd at 2.15 Å (180° apart) and 4 Rb at 3.04 Å"}, "shortest_distances_of_other_pairs_Å": {"Rb–Pd": 3.72}, "lowest_mixture_of_other_formulas": [{"formula": "Rb2PdF6", "space_group": "P-3m1", "share_of_atoms": 0.9, "formation_energy_eV_per_atom": -2.342, "structure_is_by_analogy": true}, {"formula": "Pd", "share_of_atoms": 0.1}], "energy_above_that_mixture_meV_per_atom": -36}, "measured": ["Measured: density 5.16 g/cm³ (cubic perovskite, single crystal, pycnometry).", "Measured: density 5.2 g/cm³ (cubic perovskite, single crystal, X-ray)."], "notes_on_the_results": {"notes": ["Through its 6 F, Pd shares corners with 6 Pd (Pd–F–Pd 180°). That count leaves out Rb.", "Learned potentials relaxed some other structures of this formula and put them higher, and DFT didn't calculate them, so one may still be lower. The nearest is in space group P2_1/m, and is estimated to lie about 40 meV per atom higher.", "The relaxed crystal is itself among the listed phases, one from the Materials Project, and the Materials Project or the COD lists a sample in its space group.", "Without a U, the gap in r²SCAN of a compound with moments on an open d shell can be several times too narrow."]}, "run_times": {"relaxation_and_ground_state": ["r²SCAN single point, 13 runs: from 6 s (5 atoms, 108 k-points, spin-polarised) to 11 s (5 atoms, 1,024 k-points, spin-polarised) on 4 vCPUs (AMD EPYC), summing to 1.8 min.", "r²SCAN relaxation, 7 runs (spin-polarised): from 6 s (5 atoms, 500 k-points, 2 steps) to 15 s (5 atoms, 1,024 k-points, 5 steps) on 4 vCPUs (AMD EPYC), summing to 71 s.", "r²SCAN single point, 4 runs (5 atoms, spin-polarised): from 5 s (108 k-points) to 9 s (1,024 k-points) on 4 vCPUs (AMD EPYC), summing to 27 s.", "r²SCAN relaxation, 2 runs (5 atoms, 500 k-points, spin-polarised): 10 s (4 steps) and 11 s (5 steps) on 4 vCPUs (AMD EPYC).", "r²SCAN single point with band energies, 2 runs (10 atoms, 6×6×6 k-mesh, bands at 32 k-points, spin-polarised): 12 to 16 s each on 4 vCPUs (AMD EPYC).", "Together these used 17 vCPU-minutes."]}}